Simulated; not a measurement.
{"formula": "Ac2PbAt2", "space_group": "R-3m", "property": "band gap", "method": {"name": "HSE06, without phonons or spin–orbit coupling, but for the values that name the coupling", "program": "dft", "known_error": "In our tests on ten halides of Tl or Pb, HSE06 without spin–orbit coupling missed the measured gap by 0.3 eV on average, either way."}, "notes": ["The change that spin–orbit coupling makes to the gap is from HSE06 made self-consistent with it.", "In our tests on five halides of Tl or Pb, HSE06's gap with the coupling was 0.4 to 1.0 eV narrower than the measured one.", "Coordinates of k are in the reciprocal axes of the conventional cell.", "The remaining notes are on the crystal's structure and ground state.", "Nearly all the compounds of At from which the hull is built are copies of like elements' compounds, so a missing competing phase is likelier than usual.", "Spin–orbit coupling, left out unless a result names it, is strong in At. In our r²SCAN tests it raised four astatides' formation energies by 0.2 eV per At atom, lowered KAtF₄'s by as much, and narrowed the astatides' gaps by up to 0.9 eV.", "The ground state's two gaps alone don't show whether spin–orbit coupling has inverted the bands."], "caution": "Some of these results are doubtful; see the notes after them.", "structure": {"cell": {"a": 4.849, "c": 33.798}, "sites": [["Ac", "6c", 0, 0, 0.3877], ["Pb", "3a", 0, 0, 0], ["At", "6c", 0, 0, 0.2155]], "relaxed_in": "r²SCAN+rVV10", "starting_structure": "a guess, made by putting other elements into another crystal's structure, with its cell estimated from like compounds, by learned potentials and a fit to DFT's volumes"}, "values": {"band_gap_eV": 0.72, "gap_type": "indirect", "valence_top_at": "Γ", "conduction_bottom_at": "zone-boundary point k = (0, 0.5, 1)", "least_direct_gap_eV": 0.87, "least_direct_gap_at": "zone-boundary point k = (0.5, 0, 0.5)", "band_gap_with_spin_orbit_eV": 0.27, "least_direct_gap_with_spin_orbit_eV": 0.62}, "ground_state": {"method": "r²SCAN+rVV10", "program": "dft", "energy_above_hull_meV_per_atom": 0, "band_gap_eV": 0.6, "band_gap_with_spin_orbit_eV": 0.2, "magnetic_order": "none"}, "notes_on_the_results": {"notes": ["In so narrow a gap the coupling may have inverted the bands, which this calculation doesn't check."]}, "run_times": {"this_property": ["HSE06 single point with band energies (5 atoms, 100 k-points, bands at 4 k-points): 54 s on 32 vCPUs (Intel Xeon).", "HSE06+SOC single point with band energies, 2 runs (5 atoms, 100 k-points): 2.1 h (bands at 6 k-points) and 2.1 h (bands at 1 k-point) on 32 vCPUs (Intel Xeon).", "Together these used 136 vCPU-hours."]}}